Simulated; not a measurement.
{"material": "amorphous SiO₂/largely crystalline HfO₂ with an oxide layer of 50% La and 50% Lu, at 3.6×10¹⁴ cations/cm²", "family": "thinner and thicker dipole layers between amorphous silica and largely crystalline hafnia", "design": {"dopant": "Lu", "codopant": "La", "share": 50, "cations": 4}, "added_cations_1e14_per_cm2": {"La": 1.81, "Lu": 1.81}, "method": "Learned potentials made this structure. NEP89 quenched the two films, and PET-MAD relaxed them, and then, with every mass set to 25 u, melted the middle of the stack at 5000 K, held it at 3200 K for 4.5 ps, cooled it to 1400 K in 9 ps and then to 100 K, and relaxed it. r²SCAN at 500 eV (PAW, Γ point, dipole correction) then relaxed it for up to 12 steps, towards 0.12 eV/Å. Atoms tagged 0 stayed where the potentials put them, and those tagged 2 moved as one body. The undoped stacks' and crystalline oxides' values were calculated beforehand in the DFT code, with the same PAW files. A threshold shift is the vacuum step of a blank, which is the same stack with a layer of HfO₂, less this stack's. The blank's layer has as many cations as this one. What HSE06 adds to the blank is taken from a blank with eight. No cell was tested for whether bonds still join the silica to the hafnia.", "check_against_measurements": "At this dose the method failed its check. With La, Al and Y, mean shifts from the blank were 0.165 V off, where predicting no shift gives 0.166, though the three came out in the measured order. From the stack with no layer, which wasn't the check's zero, they were 0.05 V off. The measured values were interpolated or scaled from other doses, and the other elements and quantities are unchecked at this one. Measured with La alone, in other stacks: −55 mV for each 10¹⁴/cm² (Suarez-Segovia et al., IEEE Electron Device Letters), and −0.35 V from a cap of unknown dose (Sato et al., VLSI Symposium 2008). No measured shift was compared for Lu.", "limits": "There is no silicon channel, gate metal or fixed charge, and the layer was put at the interface by hand. The potentials have no explicit long-range electrostatics. PET-MAD's energies favour large dipoles more than r²SCAN's do, so it probably exaggerates differences between layers. The slab's free faces can set its gap. The melt's height is fixed by an assumed volume for each oxide, which the added thickness mostly repeats.", "note": "This is one small glass. Its step scatters from glass to glass by 0.6 to 1.2 V, depending on the layer, so only the mean of many is a prediction. A state's shares are as the DFT code divides it among the atoms, and another division would give other shares.", "zero_of_the_shifts": "The blank only adds HfO₂ to HfO₂, which should shift nothing, yet its vacuum step lies 0.21 ± 0.05 V from that of the stack with no layer, for an unknown cause. So the zero of these shifts is unsure by about that much, and those from the blank were mostly more negative than the measured ones.", "threshold_shift_of_all_cells_V": {"mean": -0.319, "standard_error": 0.07, "cells": 128, "mean_from_the_stack_with_no_layer": -0.106}, "r2SCAN": {"vacuum_step_hafnia_less_silica_eV": -1.052, "slab_gap_eV": 3.909, "highest_filled_state_shares": {"Si": 0.0, "O": 0.9, "Hf": 0.06, "La": 0.0, "Lu": 0.04}, "lowest_empty_state_shares": {"Si": 0.0, "O": 0.4, "Hf": 0.6, "La": 0.0, "Lu": 0.0}, "threshold_shift_V": 0.363, "largest_force_left_eV_per_angstrom": 0.596, "dopants": {"La": {"effective_coordination_number": 4.94, "oxygen_bond_angstrom": 2.416, "share_of_its_oxygens_on_Si": 0.5, "share_of_its_oxygens_on_Hf": 0.4}, "Lu": {"effective_coordination_number": 4.83, "oxygen_bond_angstrom": 2.212, "share_of_its_oxygens_on_Si": 0.4, "share_of_its_oxygens_on_Hf": 0.6}}, "Si_O_Si_bridges": 41, "oxygens_on_one_Si": 14, "O_O_bonds": 0}, "structure_from_the_learned_potentials": {"cell_angstrom": [10.5, 10.5, 28.0], "elements": "Si O O O O O O O O O Si O Si O O Si Si Si O O O O Si O O O O O Si O O Si O O O Si Si O O O O O O O O Si O Si O O Si Si Si O Si Si Si Si O O Si O O Si O O O Si O O Si O O O Hf Hf Hf O O Hf Hf O O O O Hf O O O Hf O O Hf O O O Hf O O Hf Hf Hf O Hf O O O O Hf O Hf O O O Hf Hf O O O O Hf O Hf O Hf O O O O Hf O O O O O O O Hf O O O O Hf Hf La O O Lu O Lu O O La O", "tags": "1011111110001011000010010010010011111100010010001011111110001100110001112112111111112222111212121212212112212222211121222121221212221121112112221111111111", "positions_angstrom": [[6.762, 4.332, 11.754], [1.604, 3.578, 8.687], [8.853, 1.567, 9.87], [1.587, 2.808, 11.129], [7.989, 5.359, 11.823], [8.026, 9.584, 9.723], [7.563, 0.269, 11.94], [5.77, 4.733, 10.49], [5.461, 9.952, 10.679], [5.848, 6.997, 9.05], [1.526, 3.075, 7.154], [8.261, 9.441, 5.423], [8.426, 1.591, 11.44], [1.726, 1.472, 7.089], [10.111, 6.709, 12.062], [3.612, 7.649, 15.448], [8.939, 3.014, 6.069], [4.393, 4.19, 7.096], [9.164, 0.213, 7.546], [5.529, 4.785, 6.038], [3.701, 1.372, 10.364], [5.599, 0.946, 6.251], [9.341, 0.075, 5.928], [0.001, 9.366, 12.762], [7.541, 5.536, 7.607], [2.897, 3.779, 6.49], [3.743, 2.475, 12.837], [0.413, 10.182, 5.666], [8.28, 0.438, 8.866], [2.22, 7.344, 12.425], [4.138, 5.215, 8.329], [7.196, 8.347, 6.055], [10.108, 4.594, 10.35], [6.947, 8.133, 11.668], [0.472, 10.146, 10.3], [0.449, 0.117, 11.896], [1.511, 9.163, 9.514], [4.321, 0.886, 17.224], [1.435, 9.415, 7.906], [3.192, 10.084, 6.018], [8.231, 4.339, 5.366], [9.839, 1.344, 12.215], [5.116, 2.912, 7.792], [6.744, 0.899, 8.581], [8.542, 6.672, 9.691], [7.1, 5.345, 6.048], [7.702, 2.66, 7.093], [7.386, 6.855, 8.551], [2.975, 9.426, 10.142], [7.171, 6.848, 5.367], [1.142, 4.036, 10.186], [4.894, 5.828, 9.634], [2.809, 1.872, 11.69], [7.446, 2.853, 11.684], [4.195, 10.418, 9.821], [9.266, 5.904, 10.963], [6.997, 9.542, 10.976], [1.708, 10.411, 6.65], [7.702, 8.119, 7.584], [9.097, 1.572, 5.277], [4.839, 2.359, 17.727], [6.963, 5.015, 16.648], [4.488, 10.1, 8.247], [6.295, 1.896, 7.39], [1.394, 7.572, 9.83], [1.935, 0.619, 12.291], [5.653, 8.899, 6.073], [4.717, 10.113, 6.638], [10.487, 3.394, 6.58], [2.072, 5.232, 10.687], [2.325, 6.79, 10.939], [3.986, 6.725, 10.66], [4.648, 5.895, 22.723], [1.149, 5.879, 19.056], [10.419, 5.871, 17.167], [6.087, 9.398, 21.196], [10.348, 2.389, 17.455], [1.248, 4.111, 17.031], [3.754, 7.578, 17.092], [7.781, 0.542, 18.437], [2.41, 7.681, 18.652], [4.537, 8.968, 15.209], [6.247, 2.381, 18.595], [6.358, 5.824, 19.028], [2.206, 5.897, 22.671], [0.836, 2.397, 21.191], [9.899, 9.397, 22.722], [4.972, 0.648, 20.905], [3.692, 5.648, 18.551], [5.189, 5.827, 17.174], [8.932, 9.392, 18.635], [10.221, 7.647, 20.908], [5.162, 9.394, 17.199], [4.973, 7.646, 20.909], [10.111, 6.22, 15.089], [10.222, 4.148, 20.907], [10.392, 9.423, 17.098], [2.206, 2.398, 22.664], [1.025, 7.651, 17.243], [8.753, 4.146, 22.3], [6.09, 2.397, 21.201], [7.82, 4.253, 18.442], [9.899, 5.897, 22.722], [7.728, 7.626, 18.608], [6.32, 7.591, 17.1], [4.972, 4.146, 20.908], [2.248, 0.645, 20.709], [7.105, 8.037, 14.306], [0.838, 5.898, 21.196], [2.206, 9.401, 22.669], [3.5, 4.145, 22.297], [7.457, 2.4, 22.678], [7.5, 4.143, 20.716], [3.619, 2.536, 18.825], [2.372, 4.189, 18.661], [0.506, 7.657, 13.685], [7.5, 0.652, 20.716], [3.654, 9.414, 18.67], [7.499, 7.647, 20.715], [4.647, 9.396, 22.72], [3.5, 0.645, 22.294], [6.573, 1.612, 14.436], [6.087, 5.896, 21.198], [9.281, 4.062, 16.969], [3.501, 7.645, 22.298], [7.457, 9.4, 22.669], [6.368, 9.396, 19.052], [2.25, 4.149, 20.71], [1.184, 9.419, 19.065], [8.752, 7.646, 22.298], [9.901, 2.396, 22.72], [10.221, 0.646, 20.904], [8.962, 7.484, 16.997], [4.533, 6.29, 15.162], [4.648, 2.394, 22.723], [1.082, 2.386, 19.077], [10.083, 9.079, 15.221], [2.534, 0.602, 18.605], [7.457, 5.898, 22.671], [8.81, 2.379, 18.796], [8.969, 5.85, 18.79], [2.25, 7.647, 20.714], [0.837, 9.397, 21.195], [8.753, 0.646, 22.299], [5.415, 7.267, 12.96], [9.212, 0.782, 16.838], [1.23, 0.654, 17.095], [5.135, 2.986, 14.297], [2.154, 7.688, 14.891], [7.994, 6.555, 15.375], [5.941, 4.62, 13.128], [6.796, 10.453, 16.776], [7.895, 10.366, 14.586], [4.716, 3.552, 16.623]]}, "structure_after_r2SCAN": {"cell_angstrom": [10.5, 10.5, 28.0], "elements": "Si O O O O O O O O O Si O Si O O Si Si Si O O O O Si O O O O O Si O O Si O O O Si Si O O O O O O O O Si O Si O O Si Si Si O Si Si Si Si O O Si O O Si O O O Si O O Si O O O Hf Hf Hf O O Hf Hf O O O O Hf O O O Hf O O Hf O O O Hf O O Hf Hf Hf O Hf O O O O Hf O Hf O O O Hf Hf O O O O Hf O Hf O Hf O O O O Hf O O O O O O O Hf O O O O Hf Hf La O O Lu O Lu O O La O", "tags": "1011111110001011000010010010010011111100010010001011111110001100110001112112111111112222111212121212212112212222211121222121221212221121112112221111111111", "positions_angstrom": [[6.756, 4.289, 11.796], [1.604, 3.578, 8.687], [8.912, 1.551, 9.845], [1.492, 2.714, 11.058], [7.893, 5.412, 11.751], [7.976, 9.591, 9.75], [7.526, 0.403, 11.906], [5.715, 4.694, 10.547], [5.398, 9.853, 10.706], [5.848, 6.997, 9.05], [1.526, 3.075, 7.154], [8.261, 9.441, 5.423], [8.517, 1.607, 11.427], [1.726, 1.472, 7.089], [10.072, 6.667, 11.827], [2.808, 6.294, 15.059], [8.939, 3.014, 6.069], [4.393, 4.19, 7.096], [9.164, 0.213, 7.546], [5.529, 4.785, 6.038], [3.663, 1.347, 10.254], [5.599, 0.946, 6.251], [9.341, 0.075, 5.928], [0.194, 9.36, 12.943], [7.541, 5.536, 7.607], [2.897, 3.779, 6.49], [3.72, 2.545, 12.642], [0.413, 10.182, 5.666], [8.28, 0.438, 8.866], [2.25, 7.395, 12.305], [4.138, 5.215, 8.329], [7.196, 8.347, 6.055], [10.003, 4.481, 10.283], [6.957, 8.421, 12.058], [0.453, 10.01, 10.368], [0.515, 0.054, 11.938], [1.496, 9.11, 9.502], [3.363, -0.251, 16.949], [1.435, 9.415, 7.906], [3.192, 10.084, 6.018], [8.231, 4.339, 5.366], [9.906, 1.269, 12.196], [5.116, 2.912, 7.792], [6.744, 0.899, 8.581], [8.548, 6.682, 9.638], [7.1, 5.345, 6.048], [7.702, 2.66, 7.093], [7.386, 6.855, 8.551], [2.967, 9.354, 10.128], [7.171, 6.848, 5.367], [1.059, 3.971, 10.169], [4.914, 5.786, 9.622], [2.782, 1.856, 11.579], [7.582, 2.902, 11.641], [4.167, 10.376, 9.804], [9.174, 5.793, 10.846], [6.987, 9.626, 11.037], [1.708, 10.411, 6.65], [7.702, 8.119, 7.584], [9.097, 1.572, 5.277], [3.865, 1.212, 17.5], [5.982, 3.857, 16.252], [4.488, 10.1, 8.247], [6.295, 1.896, 7.39], [1.35, 7.505, 9.723], [2.017, 0.57, 12.242], [5.653, 8.899, 6.073], [4.717, 10.113, 6.638], [10.487, 3.394, 6.58], [1.928, 5.175, 10.747], [2.232, 6.731, 10.858], [3.883, 6.64, 10.54], [3.661, 4.708, 22.396], [0.174, 4.698, 18.751], [9.418, 4.677, 16.685], [5.1, 8.211, 20.87], [9.418, 1.213, 17.167], [0.293, 2.94, 16.698], [2.833, 6.306, 16.713], [6.795, -0.582, 18.167], [1.462, 6.432, 18.3], [3.509, 7.779, 14.878], [5.264, 1.184, 18.381], [5.391, 4.617, 18.711], [1.22, 4.71, 22.345], [-0.15, 1.21, 20.864], [8.912, 8.21, 22.396], [3.985, -0.539, 20.578], [2.702, 4.54, 18.353], [4.241, 4.681, 17.002], [7.965, 8.266, 18.464], [9.234, 6.46, 20.582], [4.244, 8.25, 16.884], [3.986, 6.459, 20.583], [8.921, 4.999, 14.859], [9.236, 2.961, 20.58], [9.444, 8.197, 16.945], [1.22, 1.21, 22.338], [0.125, 6.453, 16.859], [7.766, 2.958, 21.973], [5.103, 1.21, 20.875], [6.873, 3.066, 18.09], [8.912, 4.709, 22.396], [6.818, 6.503, 18.304], [5.406, 6.443, 16.817], [3.986, 2.959, 20.582], [1.261, -0.542, 20.383], [6.213, 7.52, 14.33], [-0.149, 4.711, 20.87], [1.22, 8.214, 22.343], [2.513, 2.958, 21.97], [6.471, 1.213, 22.352], [6.514, 2.955, 20.389], [2.628, 1.355, 18.574], [1.397, 3.04, 18.333], [0.16, 7.477, 13.501], [6.513, -0.535, 20.389], [2.672, 8.194, 18.267], [6.512, 6.46, 20.388], [3.661, 8.209, 22.394], [2.514, -0.542, 21.968], [5.954, 0.968, 14.394], [5.1, 4.709, 20.872], [8.308, 2.831, 16.663], [2.515, 6.458, 21.972], [6.47, 8.213, 22.343], [5.376, 8.239, 18.723], [1.263, 2.961, 20.384], [0.196, 8.223, 18.721], [7.765, 6.459, 21.972], [8.914, 1.208, 22.393], [9.234, -0.541, 20.578], [8.063, 6.526, 16.72], [3.856, 5.046, 14.873], [3.661, 1.207, 22.397], [0.112, 1.242, 18.772], [9.384, 8.09, 14.915], [1.594, -0.579, 18.282], [6.471, 4.711, 22.345], [7.849, 1.216, 18.508], [7.954, 4.707, 18.373], [1.263, 6.459, 20.388], [-0.15, 8.21, 20.868], [7.766, -0.541, 21.973], [4.73, 7.719, 12.739], [8.294, -0.434, 16.62], [0.305, -0.492, 16.806], [4.919, 2.735, 14.354], [1.348, 6.171, 14.471], [6.886, 5.662, 14.984], [6.055, 4.382, 13.242], [5.808, 9.416, 16.49], [7.257, 9.737, 14.409], [3.775, 2.535, 16.546]]}, "run_times": ["melt and quench of 2 cells with the learned potential PET-MAD, 64 runs (154 atoms): 2,233 to 4,545 s each on 4 vCPUs (AMD EPYC, Intel Xeon).", "r²SCAN relaxation, 128 runs (154 atoms): 103 to 852 s each on 16 vCPUs (AMD EPYC, Intel Xeon).", "HSE06 single point, 4 runs (154 atoms): 422 to 694 s each on 16 vCPUs (AMD EPYC)."]}